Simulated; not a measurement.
{"formula": "Ta2FeCoIr2Zn2", "space_group": "P-4m2", "property": "plasma frequency and Fermi velocity", "method": {"name": "r²SCAN", "program": "The DFT code and BoltzTraP2 26.3.1", "known_error": "In our tests on 28 metals, its plasma frequencies missed the measured ones by 13% in the median and were mostly too high, most of all in the magnets Fe and FeSn, at 1.7 and 2.6 times the measured."}, "notes": ["BoltzTraP2 interpolated the bands from 396 irreducible k-points. The sums over the Fermi surface are at 300 K, without spin–orbit coupling, averaged over magnetic domains. The plasma frequency is Drude's, unscreened. All electrons are taken to have one mean free path λ, which isn't calculated. Correlations that make electrons heavier are left out.", "These are the figures of the magnetic order that is given, and can change much with that order.", "The remaining notes are on the crystal's structure and ground state.", "r²SCAN puts the magnetic metals Cr, Fe and Co too low in energy beside many of their compounds, so one that has been made can seem unstable, most of all where that element is among its competing phases.", "r²SCAN can give a metal moments that are too large, or that the real one lacks, and can choose the wrong order."], "values": {"plasma_frequency_eV": 2.99, "rms_fermi_velocity_1e5_m_per_s": 3.45, "resistivity_times_mean_free_path_1e-16_ohm_m2": 20.5, "lowest_plasma_frequency_eV": 2.84, "highest_plasma_frequency_eV": 3.07, "resistivity_times_mean_free_path_along_best_axis_1e-16_ohm_m2": 19.7, "resistivity_times_mean_free_path_along_worst_axis_1e-16_ohm_m2": 22.4}, "structure": {"cell": {"a": 4.31, "c": 6.087}, "sites": [["Ta", "2g", 0, 0.5, 0.2486], ["Fe", "1a", 0, 0, 0], ["Co", "1c", 0.5, 0.5, 0.5], ["Ir", "1b", 0.5, 0.5, 0], ["Ir", "1d", 0, 0, 0.5], ["Zn", "2g", 0, 0.5, 0.7487]], "relaxed_in": "r²SCAN", "starting_structure": "a calculated one from the Open Quantum Materials Database"}, "ground_state": {"method": "r²SCAN", "program": "dft", "energy_above_hull_meV_per_atom": 44, "magnetic_order": "antiferromagnetic"}, "notes_on_the_results": {"notes": ["The plasma frequency is 3.07 eV in the ab plane and 2.84 along c, with a root mean square of 2.99. On their own k-mesh, these sums have 0.41 states per eV and atom at the Fermi level.", "The resistivity times λ is 19.7 × 10⁻¹⁶ Ω m² in the ab plane and 22.4 along c, with a harmonic mean of 20.5."]}, "run_times": {"this_property": ["r²SCAN single point with band energies, 5 runs (16 atoms, 384 k-points, spin-polarised): from 94 s (bands at 75 k-points) to 3.0 min (bands at 320 k-points) on 16 vCPUs (AMD EPYC), summing to 12 min.", "BoltzTraP2, band interpolation and Boltzmann transport, 3 runs (16 atoms, 18 bands): from 5 s (75 irreducible k-points) to 5 s (396 irreducible k-points) on 4 vCPUs (AMD EPYC), summing to 15 s.", "Together these used 3.3 vCPU-hours."]}}